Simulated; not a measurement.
{"formula": "CoFeAlO4", "space_group": "P4_1", "property": "a calculation that gave no result", "of": {"calculation": "magnetocrystalline anisotropy", "settings": {"functional": "r2SCAN", "self-consistent": false}}, "method": {"name": "magnetocrystalline anisotropy, for the crystal as relaxed in r²SCAN+U (U = 2.3 eV on Co and 2.5 eV on Fe)", "program": "dft"}, "notes": ["The remaining notes are on the crystal's structure and ground state.", "In our tests on oxides, the gap in r²SCAN with a U missed measured ones by 0.5 eV on average, and was about as often too wide as too narrow.", "r²SCAN+U can choose the wrong magnetic order, or give one to a crystal that really has none.", "With a U, an order of the d orbitals can distort a crystal far more than it really does."], "structure": {"cell": {"a": 5.852, "c": 8.157}, "sites": [["Co", "4a", 0.0004, 0.2484, 0], ["Fe", "4a", 0.2538, 0.7455, 0.1243], ["Al", "4a", 0.2511, 0.4992, 0.7488], ["O", "4a", 0.0205, 0.7283, 0.7528], ["O", "4a", 0.0233, 0.2667, 0.7444], ["O", "4a", 0.2668, 0.4833, 0.9828], ["O", "4a", 0.2685, 0.5152, 0.5161]], "relaxed_in": "r²SCAN+U (U = 2.3 eV on Co and 2.5 eV on Fe)", "starting_structure": "a calculated one from the Open Quantum Materials Database"}, "ground_state": {"method": "r²SCAN+U", "program": "dft", "energy_above_hull_meV_per_atom": 20, "magnetic_order": "ferrimagnetic"}, "notes_on_the_results": {"notes": ["The anisotropy is not settled, since the spins' response to spin–orbit coupling comes out unstable. An unstable response may be the method's fault, or the calculated collinear order may be no minimum.", "The remaining notes are on the crystal's structure and ground state.", "The crystal's structure is within 0.1 Å of space group P4_122.", "The crystal's relaxation began in space group P4_122 with 28 atoms in the primitive cell, and didn't keep that symmetry."]}, "run_times": {"this_calculation": ["r²SCAN single point with force-theorem magnetic anisotropy, stopped by an error, 3 runs (28 atoms, 32 k-points, spin-polarised): 44 s to 2.7 min each on 16 vCPUs, summing to 5.1 min."]}}